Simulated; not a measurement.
{"formula": "NpVF6", "space_group": "Fm-3m", "property": "effective masses", "method": {"name": "r²SCAN+U without spin–orbit coupling or phonons, as the bare bands' conductivity masses, averaged over each edge's carriers at 300 K", "program": "The DFT code and BoltzTraP2 26.3.1"}, "notes": ["The distance to the next band is the least at one k-point, among the states within 0.1 eV of the edge.", "A density-of-states mass is that of one band with both spins which would hold as many carriers.", "The moments are held in their order, which a real crystal may have lost at 300 K. Another order, even of nearly the same energy, can halve or double a heavy mass.", "These masses can depend strongly on the U, and with the same U two codes differed by a quarter in one of our tests. Real carriers in such a crystal may hop as small polarons, which are left out.", "In reality an actinide's 5f bands are much changed by spin–orbit coupling and by correlation, which are left out, so the figures for any edge that is made of them are only a rough guide.", "Coordinates of k are in the reciprocal axes of the conventional cell.", "The remaining notes are on the crystal's structure and ground state.", "A partly filled 5f shell has several states in r²SCAN, and a calculation can end in one that is up to 0.1 eV per atom above the lowest, with another gap and another ranking of the magnetic orders.", "The ground state's moments on neptunium are the spins alone, without the orbital moments that spin–orbit coupling brings. The real moments on neptunium, and their order, may be quite different, or they may vanish.", "r²SCAN puts the filled 5f levels of neptunium too high and the empty ones too low, so the real gap may be much wider than r²SCAN's, as it was by 1.5 to 2 eV in our tests of three dioxides.", "r²SCAN+U can choose the wrong magnetic order, or give one to a crystal that really has none."], "caution": "Some of these results are doubtful; see the notes after them.", "structure": {"cell": {"a": 8.472}, "sites": [["Np", "4a", 0, 0, 0], ["V", "4b", 0.5, 0.5, 0.5], ["F", "24e", 0.2583, 0, 0]], "relaxed_in": "r²SCAN+U (U = 1 eV on V)", "starting_structure": "a calculated one from the Alexandria database"}, "values": {"electron_mass_mₑ": 48, "electron_density_of_states_mass_mₑ": 30, "effective_density_of_conduction_states_at_300_K_per_cm3": 4e+21, "conduction_bottom_at": "Γ", "distance_to_the_next_conduction_band_of_its_spin_eV": 0.01, "distance_to_the_conduction_bottom_of_the_other_spin_eV": 0.33, "hole_mass_mₑ": 21, "hole_density_of_states_mass_mₑ": 26, "effective_density_of_valence_states_at_300_K_per_cm3": 3.4e+21, "valence_top_at": "near k = (0.71, 0.71, 0)", "distance_to_the_next_valence_band_of_its_spin_eV": 0.0, "distance_to_the_valence_top_of_the_other_spin_eV": "over 3"}, "ground_state": {"method": "r²SCAN+U", "program": "dft", "energy_above_hull_meV_per_atom": 108, "magnetic_order": "ferromagnetic"}, "notes_on_the_results": {"notes": ["Holes, whose edge lies at a point near k = (0.71, 0.71, 0): 21.4 mₑ in all directions. Their density-of-states mass, that of one band with both spins which would hold as many carriers as all their valleys do, is 26.5 mₑ. At the edge's own wavevector, the next band of its spin lies 0.07 eV lower. Among the states within 0.1 eV of the edge, that vertical distance falls to zero. The other spin's edge lies about 5.17 eV lower.", "HSE06 puts the valence top at X, so the holes' masses may differ from these.", "The gap of these bands, 0.39 eV, is well under HSE06's, 1.03, so their edges may be other states than the real ones, or have other shapes.", "The real crystal may be a metal, without these band edges."], "on_the_method": {"known_error": "We have no test on magnets or on bands as narrow as its electrons' and holes', whose masses depend strongly on the functional and the U, and whose real carriers often hop as small polarons."}}, "run_times": {"this_property": ["r²SCAN+U single point with band energies, 3 runs (8 atoms, 432 k-points, spin-polarised): from 21 s (bands at 1 k-point) to 47 s (bands at 20 k-points) on 4 vCPUs (Intel Xeon), summing to 95 s.", "r²SCAN+U single point with band energies, 3 runs (8 atoms, 432 k-points, spin-polarised): from 16 s (bands at 124 k-points) to 23 s (bands at 320 k-points) on 16 vCPUs (Intel Xeon), summing to 61 s.", "BoltzTraP2, band interpolation and Boltzmann transport (8 atoms, 8 bands, 131 irreducible k-points): 5 s on 4 vCPUs (AMD EPYC).", "Together these used 23 vCPU-minutes."]}}